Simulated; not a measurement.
{"formula": "NaLi2SiF8", "space_group": "P2/m", "property": "band gap", "method": {"name": "HSE06, without phonons or spin–orbit coupling", "program": "dft", "known_error": "We have no test on such magnets, and in our tests on 44 magnetic insulators of 3d metals HSE06 missed the measured gap by 0.7 eV on average."}, "notes": ["The least direct gap is taken within one spin.", "HSE06's band edges were sought on its k-mesh, at points where the ground state's bands lie at or near their edges, and where its own levels pointed to a narrower gap. So a place that symmetry doesn't fix is usually taken from those bands, and is only rough.", "Coordinates of k are in the reciprocal axes of the conventional cell.", "The remaining notes are on the crystal's structure and ground state.", "r²SCAN can choose the wrong magnetic order, or give one to a crystal that really has none."], "caution": "The crystal's structure or ground state is in some doubt; see the notes after the results.", "structure": {"cell": {"a": 4.432, "b": 6.349, "c": 4.528, "beta": 90.06}, "sites": [["Na", "1a", 0, 0, 0], ["Li", "2l", 0.5, 0.281, 0.5], ["Si", "1b", 0, 0.5, 0], ["F", "2m", 0.3098, 0, 0.3988], ["F", "2n", 0.2536, 0.5, 0.2825], ["F", "4o", 0.2005, 0.3086, 0.8287]], "relaxed_in": "r²SCAN", "starting_structure": "a calculated one from the Alexandria database"}, "values": {"band_gap_eV": 3.8, "gap_type": "indirect", "valence_top_at": "Γ", "conduction_bottom_at": "zone-boundary point k = (0.5, 0, 0)", "least_direct_gap_eV": 3.98, "least_direct_gap_at": "near k = (0.39, 0.04, 0.08)", "sizes_of_the_largest_moments_within_atomic_spheres_μB": {"F": 0.48}}, "ground_state": {"method": "r²SCAN", "program": "dft", "energy_above_hull_meV_per_atom": 45, "band_gap_eV": 1.86, "magnetic_order": "ferromagnetic", "kind_of_order_is_decided_in_this_method": false}, "notes_on_the_results": {"notes": ["Both edges belong to the minority spin.", "The remaining notes are on the crystal's structure and ground state.", "The magnetic order is undecided, since the lowest states are too close to rank with confidence.", "The gap depends on the order: in r²SCAN and on the same k-points, another state, with opposed spins and no net moment, has a gap that is 0.07 eV wider."]}, "run_times": {"this_property": ["HSE06 single point with band energies (12 atoms, 60 k-points, bands at 8 k-points, spin-polarised): 42 s on 16 vCPUs (Intel Xeon)."]}}